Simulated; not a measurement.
{"formula": "Fe4Al13", "space_group": "C2/m", "property": "relaxed structure and ground state", "method": {"name": "optB86b-vdW", "program": "VASP 6.6.1", "in_general": "The crystal is relaxed with density functional theory in VASP, a plane-wave PAW code, using optB86b-vdW, a nonlocal van der Waals functional, with spin. DFT starts from a learned potential's guess (PET-MAD or PET-OMat) where that lies near the starting structure, and from the starting structure too where the guess goes far. A few collinear magnetic orders are tried wherever a moment survives, and the relaxation keeps the starting symmetry unless such an order lowers it. All this is at 0 K, for perfectly ordered crystals, without zero-point energy, spin–orbit coupling or a Hubbard U. VASP gives the energies, forces and stresses, and our own optimiser moves the atoms and the cell, with the stress corrected for the finite cutoff."}, "values": {"volume_Å3_per_atom": 14.22, "density_g_per_cm3": 3.94, "band_gap_eV": 0.0, "magnetic_order": "none"}, "structure": {"cell": {"a": 15.366, "b": 7.999, "c": 12.389, "beta": 107.69}, "sites": [["Fe", "4i", 0.0979, 0, 0.5147], ["Fe", "4i", 0.0987, 0, 0.8763], ["Fe", "4i", 0.4092, 0, 0.5121], ["Fe", "4i", 0.4148, 0, 0.1173], ["Fe", "8j", 0.18, 0.2928, 0.2221], ["Al", "2a", 0, 0, 0], ["Al", "4h", 0, 0.2498, 0.5], ["Al", "4i", 0.0215, 0, 0.6701], ["Al", "4i", 0.1771, 0, 0.219], ["Al", "4i", 0.1958, 0, 0.7278], ["Al", "4i", 0.2589, 0, 0.5376], ["Al", "4i", 0.2628, 0, 0.9658], ["Al", "4i", 0.4123, 0, 0.7115], ["Al", "4i", 0.4262, 0, 0.9197], ["Al", "4i", 0.4349, 0, 0.3268], ["Al", "8j", 0.0077, 0.2332, 0.17], ["Al", "8j", 0.1319, 0.2116, 0.3902], ["Al", "8j", 0.137, 0.2187, 0.0221], ["Al", "8j", 0.178, 0.2803, 0.8344], ["Al", "8j", 0.1854, 0.2822, 0.6108]], "relaxed_in": "optB86b-vdW", "starting_structure": "a calculated one from the Materials Project", "before_relaxation": {"space_group": "C2/m", "cell": {"a": 15.302, "b": 7.987, "c": 12.301, "beta": 107.75}, "sites": [["Fe", "4i", 0.0967, 0, 0.5145], ["Fe", "4i", 0.0979, 0, 0.8763], ["Fe", "4i", 0.4092, 0, 0.5121], ["Fe", "4i", 0.4154, 0, 0.118], ["Fe", "8j", 0.1806, 0.2944, 0.2231], ["Al", "2a", 0, 0, 0], ["Al", "4h", 0, 0.251, 0.5], ["Al", "4i", 0.0206, 0, 0.6709], ["Al", "4i", 0.1748, 0, 0.2184], ["Al", "4i", 0.1942, 0, 0.7283], ["Al", "4i", 0.2599, 0, 0.544], ["Al", "4i", 0.263, 0, 0.9627], ["Al", "4i", 0.4147, 0, 0.7135], ["Al", "4i", 0.426, 0, 0.9202], ["Al", "4i", 0.434, 0, 0.3266], ["Al", "8j", 0.0072, 0.2342, 0.1689], ["Al", "8j", 0.1318, 0.2133, 0.3906], ["Al", "8j", 0.1376, 0.2186, 0.0223], ["Al", "8j", 0.1778, 0.2797, 0.8352], ["Al", "8j", 0.1853, 0.2827, 0.6111]]}}, "notes_on_the_results": {"notes": ["Relaxed Fe₄Al₁₃: space group C2/m, 51 atoms in the primitive cell, 14.22 Å³ per atom, 3.94 g/cm³", "Neighbours: Fe1 and Fe3 have 10 Al at 2.40 to 2.77 Å and 1 Fe at 2.90 to 2.92 Å. Fe2 has 10 Al at 2.43 to 2.70 Å. Fe4 has 11 Al at 2.45 to 2.85 Å. Fe5 has 9 Al at 2.34 to 2.60 Å. Al1 has 2 Fe at 2.46 Å and 8 Al (4 at 2.69 and 4 at 2.79 Å). Al2 has 4 Fe at 2.47 Å and 8 Al at 2.77 to 2.88 Å. Al3 has 3 Fe (1 at 2.46, 1 at 2.47 and 1 at 2.54 Å) and 7 Al (1 at 2.55, 2 at 2.81 and 4 at 2.85 Å). Al4, Al6 and Al7 have 2 Fe at 2.34 to 2.51 Å and 10 Al at 2.67 to 3.11 Å. Al5 and Al9 have 4 Fe at 2.46 to 2.70 Å and 7 Al at 2.52 to 2.81 Å. Al8 has 4 Fe (1 at 2.46, 2 at 2.48 and 1 at 2.85 Å) and 7 Al at 2.52 to 2.67 Å. Al10 has 3 Fe (1 at 2.44, 1 at 2.52 and 1 at 2.61 Å) and 7 Al at 2.53 to 2.88 Å. Al11 has 3 Fe (1 at 2.43, 1 at 2.54 and 1 at 2.57 Å) and 9 Al at 2.67 to 3.11 Å. Al12, Al14 and Al15 have 3 Fe at 2.45 to 2.77 Å and 9 Al at 2.62 to 3.06 Å. Al13 has 3 Fe (1 at 2.44, 1 at 2.45 and 1 at 2.80 Å) and 9 Al at 2.63 to 3.09 Å.", "Elemental Fe couldn't be calculated in optB86b-vdW, so there is no formation energy.", "Magnetism: no moments. No lower state came from starting with parallel or opposed spins.", "Band gap (optB86b-vdW): none, so it is a metal. The density of states at the Fermi level, averaged over about 0.1 eV, is 0.34 per eV per atom."]}, "run_times": {"this_calculation": ["The learned potential PET-OMat, first guess at the structure, which DFT may not use (51 atoms): 12 s on 4 vCPUs (AMD EPYC).", "VASP, optB86b-vdW single point, 13 runs (51 atoms): from 7.7 min (48 k-points, light settings) to 21 min (30 k-points, spin-polarised, light settings) on 32 vCPUs, summing to 3.1 h.", "The learned potential PET-OMat, finite-difference Hessian to precondition DFT's relaxation (51 atoms): 18 s on 4 vCPUs (Intel Xeon).", "VASP, optB86b-vdW relaxation (51 atoms, 30 k-points, 3 steps): 25 min on 32 vCPUs (AMD EPYC).", "VASP, optB86b-vdW single point with band energies (51 atoms, 72 k-points, bands at 77 k-points): 69 min on 32 vCPUs (AMD EPYC).", "Together these used 150 vCPU-hours."]}}